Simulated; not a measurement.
{"formula": "Fe3B7O14", "space_group": "Cc", "property": "orbital make-up of the electronic states", "method": {"name": "r²SCAN+U (U = 2.5 eV on Fe), with Löwdin's projections of the states", "program": "our DFT code", "known_error": "In our tests on eleven compounds of Cr to Ni, VASP's U, which acts on other orbitals than our DFT code's, gave the d states 1 to 9 points more of the valence edge, in one made the lowest empty state another band's, and moved the d states' centre up by up to 0.4 eV and the anion's p down by up to 0.6 in the five where those were compared, while another choice of orbitals often changes a share by 10 to 60% of itself."}, "notes": ["Our DFT code projects the states on free atoms' orbitals, made orthogonal by Löwdin's method, and our own script averages over energy, so counts and shares are approximate.", "A shell's centre is the mean energy of the middle 80% of its filled states, over all its element's atoms, and its marks are the means around their 10% and 90% points. Its count includes its share of the bonds, so a formally empty shell has one too.", "What a shell has below the lowest energy that is counted, as in the 2s bands of N, O and F, is left out, so its count can be short.", "Energies are from the valence-band top, and states are counted down to −12 eV. A shell may have gaps between its marks, so its centre is a mean and needn't be a level. Weight in a distant band can pull a mark far out, and the centre too.", "The U lowers the filled states of the shell that it acts on and raises the empty ones, so these figures depend on its size.", "The shares of the highest filled and the lowest empty state are means over any states that are degenerate with them. Those within 0.3 eV can differ, since a flatter band nearby can outweigh that state.", "The rest of the states lies in shells that aren't named, such as most elements' outer s, or in no orbital, as between the atoms. Most metals' empty p shells aren't projected on, so their neighbours' counts and shares take in part of that weight.", "The remaining notes are on the crystal's structure and ground state.", "In our tests on oxides, the gap in r²SCAN with a U missed measured ones by 0.5 eV on average, and was about as often too wide as too narrow.", "r²SCAN+U can choose the wrong magnetic order, or give one to a crystal that really has none.", "With a U, an order of the d orbitals can distort a crystal far more than it really does."], "caution": "The crystal's structure or ground state is in some doubt; see the notes after the results.", "structure": {"cell": {"a": 14.727, "b": 8.488, "c": 8.597, "beta": 125.33}, "sites": [["Fe", "4a", 0, 0.0562, 0], ["Fe", "4a", 0.0004, 0.4402, 0.0105], ["Fe", "4a", 0.3102, 0.2516, 0.5114], ["B", "4a", 0.0102, 0.2532, 0.7166], ["B", "4a", 0.1507, 0.2486, 0.6515], ["B", "4a", 0.185, 0.2518, 0.0563], ["B", "4a", 0.2545, 0.0016, 0.7184], ["B", "4a", 0.2553, 0.492, 0.7172], ["B", "4a", 0.3361, 0.0962, 0.0549], ["B", "4a", 0.3364, 0.4026, 0.0518], ["O", "4a", 0.0714, 0.3323, 0.6506], ["O", "4a", 0.082, 0.1743, 0.9032], ["O", "4a", 0.1457, 0.0865, 0.6447], ["O", "4a", 0.1627, 0.4115, 0.0766], ["O", "4a", 0.2317, 0.163, 0.2306], ["O", "4a", 0.2315, 0.3256, 0.6499], ["O", "4a", 0.2696, 0.251, 0.0059], ["O", "4a", 0.2746, 0.485, 0.4016], ["O", "4a", 0.2794, 0.0273, 0.58], ["O", "4a", 0.3472, 0.0566, 0.9037], ["O", "4a", 0.359, 0.4662, 0.2321], ["O", "4a", 0.4407, 0.3707, 0.0769], ["O", "4a", 0.445, 0.1271, 0.23], ["O", "4a", 0.4658, 0.2666, 0.5798]], "relaxed_in": "r²SCAN+U (U = 2.5 eV on Fe)", "starting_structure": "a guess, made by putting other elements into another crystal's structure, and relaxing or resizing it with learned potentials"}, "values": {"filled_shells": {"Fe 3d": {"electrons_per_atom": 6.0, "centre_eV": -4.34, "lower_mark_eV": -8.0, "upper_mark_eV": -0.7}, "B 2p": {"electrons_per_atom": 1.1, "centre_eV": -7.27, "lower_mark_eV": -9.5, "upper_mark_eV": -4.1}, "O 2p": {"electrons_per_atom": 5.0, "centre_eV": -4.95, "lower_mark_eV": -9.1, "upper_mark_eV": -2.1}}, "shares_within_0.3_eV_of_the_valence_band_top_percent": {"Fe 3d": 94, "O 2p": 4, "B 2p": 1, "the rest": 1}, "shares_within_0.3_eV_of_the_conduction_band_bottom_percent": {"Fe 3d": 88, "O 2p": 10, "B 2p": 1, "the rest": 2}, "shares_of_the_highest_filled_state_percent": {"Fe 3d": 94, "O 2p": 5, "the rest": 1}, "shares_of_the_lowest_empty_state_percent": {"Fe 3d": 96, "O 2p": 2, "B 2p": 1, "the rest": 1}, "other_spins_edge_below_the_valence_band_top_eV": 0.97, "other_spins_edge_above_the_conduction_band_bottom_eV": 2.34, "top_and_bottom_have_opposite_spins": true}, "ground_state": {"method": "r²SCAN+U", "program": "our DFT code", "energy_above_hull_meV_per_atom": 0, "magnetic_order": "ferrimagnetic"}, "notes_on_the_results": {"notes": ["The remaining notes are on the crystal's structure and ground state.", "The crystal's relaxation began in space group R3c with 48 atoms in the primitive cell, and didn't keep that symmetry.", "Against the structure on which the magnetic orders were first compared, the lowest one's relaxation shifts atoms by up to 0.16 Å.", "The electrons with a U may settle in several states, and this is the lowest that a search found in this cell."]}, "run_times": {"this_property": ["Our DFT code, r²SCAN+U single point with density of states (48 atoms, 4×4×4 k-mesh, 8×8×8 k-mesh for the density of states, spin-polarised): 12 min on 16 vCPUs (AMD EPYC)."]}}